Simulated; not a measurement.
{"formula": "HgBeSe2", "space_group": "Pna2_1", "property": "point defect", "of": {"defect": "Se vacancy", "site": ["Se", "4a", 0.1103, 0.1527, 0.5978]}, "method": {"name": "r²SCAN supercell at one k-point, searched from several starting structures in PBEsol, corrected for its size, and set against HSE06's band edges", "program": "VASP 6.6.1, with our DFT code for the band edges and the permittivity, and pydefect 0.10.1 for the correction", "known_error": "Seven anion vacancies' levels were 0.6 eV from measured ones on average; formation energies were 0.5 eV off for Schottky and Frenkel pairs, nearly all in halides, and a like calculation of neutral oxygen vacancies was 0.8 eV off."}, "notes": ["The remaining notes are on the crystal's structure and ground state.", "The gap in r²SCAN is typically 20 to 30% too narrow, by our tests.", "With spin–orbit coupling a gap in r²SCAN is usually too narrow, so it needn't be nearer the real one than the gap without."], "caution": "Some of these results are doubtful; see the notes after them.", "structure": {"cell": {"a": 6.797, "b": 8.027, "c": 6.567}, "sites": [["Hg", "4a", 0.0879, 0.1249, 0], ["Be", "4a", 0.0712, 0.6256, 0.0068], ["Se", "4a", 0.0536, 0.5962, 0.6653], ["Se", "4a", 0.1103, 0.1527, 0.5978]], "relaxed_in": "r²SCAN", "starting_structure": "a calculated one from the Alexandria database"}, "values": {"host_band_gap_eV": 1.92, "stable_charges": [2, 0, -2], "transition_levels": [{"charges": "+2/0", "above_valence_band_eV": 0.73, "below_conduction_band_eV": 1.19}, {"charges": "0/-2", "above_valence_band_eV": 1.65, "below_conduction_band_eV": 0.27}], "formation_energy_with_fermi_level_at_valence_band_top_eV": {"+2": 0.02, "0": 1.48, "-1": 3.25, "-2": 4.79}, "formation_energy_with_fermi_level_in_mid_gap_eV": 1.48, "growth_for_these_energies": {"favours_the_defect": "most", "chemical_potentials_from_elements_at_0_K_eV": {"Se": -0.52}, "in_equilibrium_with": ["the phases into which the crystal would decompose, in its place", "elemental Hg", "solid HgSe from the Materials Project"]}, "opposite_growth": {"chemical_potentials_from_elements_at_0_K_eV": {"Se": 0.0}, "in_equilibrium_with": ["the phases into which the crystal would decompose, in its place", "elemental Se"], "adds_to_formation_energy_eV": 0.52}}, "ground_state": {"method": "r²SCAN", "program": "our DFT code", "energy_above_hull_meV_per_atom": 30, "magnetic_order": "none"}, "notes_on_the_results": {"notes": ["Charges from +2 to −2 were calculated, in a supercell of 48 atoms whose images lie 9.5 Å apart. There, at one mean-value k-point, away from Γ, VASP relaxed 17 defect structures with PBEsol, and then, with r²SCAN, the best at each charge that the defect held. A relaxation stops, often at its first step in the second functional, once it is predicted to gain under 4 meV more in the first or 8 meV in the second, and that gain is counted. One that runs out of steps may have up to 50 meV left. The size correction (after Kumagai and Oba) uses a static permittivity of 13.3 to 14.6 by axis. Of two sites it is on the one that is lowest at a charge of +2, by 0.01 eV in PBEsol. Its other charges were started only there, and on another site its levels may differ.", "Aligned by the mean electrostatic potential, HSE06's valence-band top lies 0.29 eV below r²SCAN's, and its conduction-band bottom 0.18 eV above r²SCAN's, whose gap is 1.45 eV with the supercell's settings. These values leave out spin–orbit coupling, which narrows the ground state's gap by 0.10 eV. Unless it is said below, a deep level stays put while those edges move, so its depth changes by that edge's shift.", "The level (+2/0) takes more than one electron at once (negative U), and there the charge +1 lies 0.45 eV higher with its electron self-trapped (and its self-interaction taken out). The level (0/−2) takes more than one electron at once (negative U), and there the charge −1 lies 0.11 eV higher.", "At a charge of +2, its 2 nearest Be (at first 2.25 Å away) move about 0.6 Å outwards, and its 2 nearest Hg (at first 2.66 to 2.68 Å away) move about 0.55 Å outwards. At a charge of 0, one Hg atom nearby moves 2.2 Å, into the empty site, and then has 2 Be at 2.76 to 2.80 Å and 1 Hg at 3.20 Å. At a charge of −2, one Hg atom nearby moves 1.8 Å towards the site, and then has 2 Be at 2.51 to 3.21 Å and 2 Hg at 2.97 to 3.32 Å, while one other Hg atom moves 1.6 Å towards the site.", "These energies put the crystal 30 meV per atom above its competing phases of other formulas, so it is taken as level with them, which narrows the chemical potentials' range or fixes them.", "The following capture's numbers are only for information, and aren't settled, since one of its two states is never stable. At a charge of +1 the defect can capture a hole from the valence-band top, which frees 1.18 eV. The atoms then move, by 14.9 amu^½ Å in mass-weighted distance, and give 1.07 eV to phonons, so the emission peaks at 0.11 eV. Of that relaxation, 0.10 eV is the correction for the cell's size, mostly for the ions' polarisation beyond it. The motion and its forces are only those within the cell. By the forces that set off that motion, the phonons' mean energy is 14 meV, and so the Huang–Rhys factor is 77. That makes the band 0.29 eV wide at half its height in the cold, and 0.56 eV at 300 K. The two states' parabolas cross 0.00 eV up, which is the classical barrier to capture without light. Any error in HSE06's gap passes into these energies. This capture is at the level (+2/+1), 1.18 eV above the valence-band top and 0.73 eV below the conduction-band bottom. That isn't among the levels above, since the state at a charge of +1 misses being stable by 0.45 eV where it comes nearest. In that state the electron traps itself. 40% of its orbital is on one Hg, with 38% in all on three Se nearby. The Hg's 3 bonds to Se, of 2.59 Å, lengthen by between 0.23 and 0.26 Å. The Hg moves 1.00 Å relative to those neighbours.", "That near the conduction-band bottom, and at so high a charge, (0/−2) may not lie in the gap at all, given the error of the correction for the cell's size.", "With the Fermi level at the valence-band top, the formation energy is 1.20 eV at a charge of +1. By these runs that charge is never stable.", "At a charge of 0 it has in effect become Hg on Se's site beside a vacancy of Hg. No barrier to that change was calculated, so a plain vacancy may persist, with other levels. Only the nearest neighbours are listed, so longer bonds may be left out."]}, "run_times": {"this_property": ["Our DFT code, r²SCAN single point (16 atoms, 36 k-points): 16 s on 4 vCPUs (AMD EPYC).", "Our DFT code, HSE06 single point (16 atoms, 54 k-points): 5.3 min on 16 vCPUs (Intel Xeon).", "Our DFT code, r²SCAN single point with band energies (16 atoms, 54 k-points, bands at 4 k-points): 27 s on 4 vCPUs (AMD EPYC).", "Our DFT code, r²SCAN DFPT Γ-point phonons, permittivity and Born charges with their ground state (16 atoms, 72 k-points, further k-points of its own for the field's response): 3.0 min on 16 vCPUs (AMD EPYC).", "pydefect, finite-size charge corrections, 24 runs: 2 to 4 s each on 4 vCPUs (AMD EPYC), summing to 56 s.", "Its runs, timed or not, include those on the perfect crystal, and any on an element, but not those behind its hull of competing phases."]}}